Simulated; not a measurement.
{"formula": "La8As4P3S", "space_group": "R-3m", "property": "Bader charges", "method": {"name": "r²SCAN+rVV10, with Bader's analysis of the density", "program": "our DFT code", "known_error": "In our tests on over 100 crystals, our DFT code's and VASP's mean charges of an element differed by 0.01 e in the median, and by about 0.3 e at most, in perchlorates, where our DFT code's match a calculation with all the electrons."}, "notes": ["A Bader charge is not an oxidation state: in a salt it's usually smaller, and in an alloy it also counts how the atoms share the space.", "Our own script averages the atoms' charges, and gives any maximum of the density on a bond between two like atoms of a non-metal or metalloid to those atoms.", "Electrons between the atoms, as in an electride, count as an atom's unless the density has a maximum there."], "structure": {"cell": {"a": 8.614, "c": 21.087}, "sites": [["La", "6c", 0, 0, 0.2483], ["La", "18h", 0.1654, 0.8346, 0.0845], ["As", "3a", 0, 0, 0], ["As", "9e", 0.5, 0, 0], ["P", "9d", 0.5, 0, 0.5], ["S", "3b", 0, 0, 0.5]], "relaxed_in": "r²SCAN+rVV10", "starting_structure": "a calculated one from the Alexandria database"}, "values": {"mean_charges_e": {"La": 1.68, "As": -1.69, "P": -1.76, "S": -1.43}, "mean_basin_volumes_Å3": {"La": 22.7, "As": 35.0, "P": 33.2, "S": 30.5}}, "ground_state": {"method": "r²SCAN+rVV10", "program": "our DFT code", "energy_above_hull_meV_per_atom": 4, "magnetic_order": "none"}, "run_times": {"this_property": ["Our DFT code, r²SCAN+rVV10 single point with Bader charges (16 atoms, 8×8×8 k-mesh): 37 s on 16 vCPUs (AMD EPYC)."]}}